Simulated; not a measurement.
{"material": "AlN with La on 16.7% of the cation sites, as a (0001) film at +1% biaxial strain", "series": ["AlN with 8 X on cation sites, in a cell of 48 formula units, as a film at +1% strain: the element X changes", "AlN with n La on cation sites, in a cell of 48 formula units, as a film at +1% strain: the number n changes", "AlN with 8 La on cation sites, in a cell of 48 formula units, as a film: the strain changes", "Wurtzites with 8 La on cation sites, in a cell of 48 formula units, as a film at +1% strain: the host changes"], "method": "Plane-wave PAW DFT in our DFT code, with static nuclei, in a neutral periodic cell of 48 formula units, Al40La8N48. Structures were searched with the learned potential PET-MAD, which also proposed the steps, and relaxed on r²SCAN+rVV10's forces at the k-point (¼, ¼, ¼). Values in r²SCAN, PBEsol and LDA are each relaxed again in that functional, on its own lattice, and HSE06's are single points on the r²SCAN+rVV10 structures. Energies, gaps and charges are taken on four k-points that include Γ, after a search for lower electronic states, which also tries spin in the main method, and in the others if the gap is narrow. A gap is between the last filled and the first empty level there, a defect's included. The smooth cutoff is centred at 570 eV, or 510 eV in HSE06. The film is a bulk cell with no surfaces, whose plane is held at this strain from the same composition's stress-free wurtzite phase (positive is tensile). Its height is free. The cations are in one fixed quasi-random arrangement. Coordinations are Hoppe's effective ones, with their weighted bond lengths. The layered structure is the wurtzite's own cell, relaxed with each column's mean buckling held at zero, so it needn't be a minimum. Two cells' levels are lined up by the mean electrostatic potential at their N atoms. There is no vibrational, surface or interface energy.", "known_errors": ["The checks against measurements give mean differences, for r²SCAN+rVV10 unless another method is named. Our marks were set beforehand. A value's is in brackets, and changes between compositions or stresses have to be within 50% of their size, with 80% going the right way.", "The lattice constant a, against AlScN and GaScN films: 0.8% off on 13 values (mark 1%); the changes are 31% off; 9 of 9 go the right way. This met our marks.", "The ratio c/a, against AlScN, AlBN, GaScN and ZnMgO films: 0.9% off on 20 values (mark 1.5%); the changes are 33% off; 12 of 12 go the right way. This met our marks.", "The HSE06 gap, against AlScN, AlBN, AlYN and ZnMgO films: 12% off on 13 values (mark 10%); the changes are 39% off; 7 of 8 go the right way. This missed our marks.", "The dopant's share past which rock salt is lower than wurtzite, against where it first appears in films: 33% off on 4 values (mark 25%). This missed our marks. It's 49% against 35 to 40% in AlScN, 37% against 58% in ZnMgO, and 19% against 30% in AlCrN.", "Other dopants weren't checked, nor the effects of vacancies or strain.", "VASP's r²SCAN+rVV10 differs by 1% on 7 energies (of 339 meV per formula unit on average).", "In undoped crystals, on 33 energies (of 350 meV per formula unit on average), the differences from the RPA are 3% for r²SCAN+rVV10, 5% for r²SCAN, 9% for PBEsol, 6% for LDA and 4% for HSE06.", "A doped cell's stress-free phases are searched twice, the second time harder. So a lower form may remain.", "Another quasi-random arrangement of the dopants changed 36 energies between phases by 5% on average, and 27 meV per formula unit at most."], "energy_over_the_wurtzite_phase_meV_per_formula_unit": {"layered hexagonal (held flat)": {"r²SCAN+rVV10": 404.0, "r²SCAN": 399.6, "PBEsol": 370.9, "LDA": 384.7, "HSE06": 397.9, "methods_agree_on_the_sign": "yes"}}, "lowest_of_these": {"r²SCAN+rVV10": "wurtzite", "r²SCAN": "wurtzite", "PBEsol": "wurtzite", "LDA": "wurtzite", "HSE06": "wurtzite"}, "changes": {"from": "AlN with La on 16.7% of the cation sites, as a (0001) film at 0% biaxial strain", "the layered hexagonal (held flat) phase's energy over the wurtzite phase's, in meV per formula unit": {"r²SCAN+rVV10": -32.1, "r²SCAN": -28.7, "PBEsol": -39.6, "LDA": -39.7, "HSE06": -33.7, "methods_agree_on_the_sign": "yes"}, "the wurtzite phase's gap, in eV": {"r²SCAN+rVV10": -0.02, "r²SCAN": -0.01, "PBEsol": -0.01, "LDA": -0.01, "HSE06": -0.02, "methods_agree_on_the_sign": "too close to tell"}, "the wurtzite phase's last filled and first empty levels, in eV": {"HSE06": [-0.02, -0.04]}}, "phases": {"wurtzite": {"search": "PET-MAD relaxed 17 starts, of which 17 kept this phase, and r²SCAN+rVV10 refined 1.", "r²SCAN+rVV10": {"a_A": 3.278, "c_A": 5.156, "c_over_a": 1.573, "mean_u": 0.3853, "least_and_most_buckling_of_a_column_A": [0.09, 0.76], "volume_per_cation_site_A3": 23.99, "by_element": {"Al": {"coordination": 3.9, "bond_A": 1.923, "bader_charge_e": 2.48}, "La": {"coordination": 4.1, "bond_A": 2.35, "bader_charge_e": 1.82}, "N": {"coordination": 3.5, "bond_A": 1.933, "bader_charge_e": -2.37}}, "mean_stress_in_the_plane_GPa": 3.4}, "r²SCAN": {"a_A": 3.283, "c_A": 5.165}, "PBEsol": {"a_A": 3.283, "c_A": 5.148}, "LDA": {"a_A": 3.257, "c_A": 5.109}, "gap_eV": {"r²SCAN+rVV10": 2.8, "r²SCAN": 2.83, "PBEsol": 2.25, "LDA": 2.35, "HSE06": 3.6}}, "layered hexagonal (held flat)": {"r²SCAN+rVV10": {"a_A": 3.278, "c_A": 5.007, "c_over_a": 1.528, "mean_u": 0.5, "least_and_most_buckling_of_a_column_A": [0.0, 0.0], "volume_per_cation_site_A3": 23.29, "by_element": {"Al": {"coordination": 3.5, "bond_A": 1.865, "bader_charge_e": 2.49}, "La": {"coordination": 4.0, "bond_A": 2.324, "bader_charge_e": 1.81}, "N": {"coordination": 3.0, "bond_A": 1.864, "bader_charge_e": -2.38}}, "mean_stress_in_the_plane_GPa": -11.6}, "r²SCAN": {"a_A": 3.283, "c_A": 5.041}, "PBEsol": {"a_A": 3.283, "c_A": 4.932}, "LDA": {"a_A": 3.257, "c_A": 4.889}, "gap_eV": {"r²SCAN+rVV10": 2.45, "r²SCAN": 2.45, "PBEsol": 1.98, "LDA": 2.07, "HSE06": 3.2}, "last_filled_and_first_empty_levels'_shifts_from_the_wurtzite_phase_eV": {"HSE06": [0.34, -0.06]}}}, "r²SCAN+rVV10_structure_of_the_wurtzite_phase": {"cell_A": [[9.833, 0.0, 0.0], [0.0, 11.354, 0.0], [0.0, 0.0, 10.313]], "fractional_positions": {"Al": "0.0042 0.9994 0.9975; 0.1593 0.2465 0.9953; 0.9939 0.1587 0.2418; 0.1609 0.4051 0.2402; 0.9895 0.0006 0.4991; 0.1496 0.2531 0.4917; 0.9952 0.1655 0.7472; 0.1586 0.4061 0.7538; 0.0127 0.5058 0.9928; 0.1579 0.7551 0.0067; 0.0073 0.6778 0.2467; 0.1541 0.9269 0.2446; 0.9928 0.5000 0.5111; 0.1462 0.7639 0.5042; 0.9926 0.6702 0.7506; 0.1498 0.9228 0.7576; 0.3263 0.9979 0.9983; 0.4985 0.2521 0.0076; 0.3263 0.1776 0.2407; 0.5099 0.3950 0.2431; 0.5070 0.2431 0.4872; 0.3255 0.1544 0.7539; 0.3287 0.4869 0.0175; 0.4959 0.7541 0.9976; 0.5057 0.9291 0.2568; 0.5142 0.7588 0.5208; 0.5007 0.9201 0.7539; 0.8308 0.2532 0.9859; 0.6727 0.1568 0.2581; 0.6779 0.9952 0.4991; 0.8325 0.2489 0.5109; 0.6660 0.1594 0.7371; 0.8431 0.4210 0.7516; 0.6656 0.5008 0.9994; 0.8509 0.7516 0.9934; 0.8460 0.9196 0.2585; 0.6802 0.5006 0.5189; 0.8351 0.7481 0.5131; 0.6794 0.6748 0.7556; 0.8436 0.9141 0.7443", "La": "0.3296 0.0072 0.4935; 0.5096 0.3912 0.7521; 0.3297 0.6719 0.2454; 0.3288 0.4913 0.4740; 0.3208 0.6762 0.7507; 0.6730 0.0040 0.9985; 0.8501 0.4090 0.2518; 0.6715 0.6787 0.2501", "N": "0.9967 0.0039 0.1841; 0.1512 0.2447 0.1806; 0.9902 0.1633 0.4353; 0.1175 0.4044 0.4211; 0.9964 0.0076 0.6858; 0.1600 0.2427 0.6865; 0.9964 0.1639 0.9336; 0.1660 0.4092 0.9412; 0.0396 0.5243 0.1737; 0.1466 0.7738 0.1849; 0.9946 0.6624 0.4390; 0.1308 0.9132 0.4256; 0.0062 0.5026 0.6983; 0.1242 0.7729 0.6845; 0.0080 0.6659 0.9342; 0.1639 0.9175 0.9454; 0.3294 0.0084 0.2012; 0.5080 0.2318 0.1906; 0.3257 0.2115 0.4204; 0.5428 0.4018 0.4381; 0.3217 0.9905 0.7183; 0.4899 0.1989 0.6640; 0.3316 0.1682 0.9437; 0.4945 0.4169 0.9717; 0.3358 0.4573 0.2037; 0.4987 0.7895 0.1707; 0.3305 0.7085 0.4884; 0.5295 0.9065 0.4388; 0.3108 0.4792 0.6922; 0.5304 0.7654 0.7004; 0.3279 0.6580 0.9896; 0.4732 0.9074 0.9323; 0.6765 0.9963 0.2241; 0.8269 0.2175 0.1691; 0.6754 0.1617 0.4444; 0.8346 0.4145 0.4800; 0.6752 0.9962 0.6980; 0.8314 0.2502 0.6955; 0.6567 0.2019 0.9158; 0.8415 0.4214 0.9469; 0.6500 0.4872 0.1781; 0.8639 0.7686 0.1769; 0.6691 0.6630 0.4768; 0.8360 0.9095 0.4477; 0.6926 0.5149 0.7037; 0.8370 0.7521 0.6960; 0.6713 0.6714 0.9501; 0.8652 0.9052 0.9253"}}, "run_times": ["one phase's search with PET-MAD, and its r²SCAN+rVV10 relaxations in our DFT code (96 atoms): 182 s on 4 vCPUs (AMD EPYC).", "one phase's search with PET-MAD, and its r²SCAN+rVV10 relaxations in our DFT code (96 atoms): 133 s on 8 vCPUs (AMD EPYC).", "one phase's r²SCAN+rVV10 relaxations in our DFT code as a clamped film, with starts and steps from PET-MAD (96 atoms): 127 s on 8 vCPUs (AMD EPYC).", "one route's r²SCAN+rVV10 relaxations and elastic bands in our DFT code, with starts and steps from PET-MAD (96 atoms): 1,866 s on 8 vCPUs (Intel Xeon).", "r²SCAN+rVV10 single points in our DFT code, with a search for lower electronic states and Bader charges (96 atoms): 667 s on 8 vCPUs (Intel Xeon).", "the phases, bands and saddle relaxed again in r²SCAN, in our DFT code, with steps from PET-MAD (96 atoms): 628 s on 8 vCPUs (Intel Xeon).", "r²SCAN single points in our DFT code, with a search for lower electronic states (96 atoms): 111 s on 8 vCPUs (Intel Xeon).", "the phases, bands and saddle relaxed again in PBEsol, in our DFT code, with steps from PET-MAD (96 atoms): 976 s on 8 vCPUs (Intel Xeon).", "PBEsol single points in our DFT code, with a search for lower electronic states (96 atoms): 140 s on 8 vCPUs (Intel Xeon).", "the phases, bands and saddle relaxed again in LDA, in our DFT code, with steps from PET-MAD (96 atoms): 1,413 s on 8 vCPUs (Intel Xeon).", "LDA single points in our DFT code, with a search for lower electronic states (96 atoms): 42 s on 8 vCPUs (AMD EPYC).", "HSE06 single points in our DFT code, with a search for lower electronic states (96 atoms): 489 s on 16 vCPUs (AMD EPYC)."]}